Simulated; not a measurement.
{"formula": "Sr2ZnWO6", "space_group": "P2_1/c", "property": "point defect", "of": {"defect": "Li on Zn's site"}, "method": {"name": "r²SCAN supercell at one k-point, searched from several starting structures in PBEsol, corrected for its size, and set against HSE06's band edges", "program": "VASP 6.6.1, with our DFT code for the band edges and the permittivity, and pydefect 0.10.1 for the correction", "known_error": "Twenty-four acceptors' levels were 0.26 eV from measured ones on average, and mostly too deep; formation energies were 0.5 eV off for Schottky and Frenkel pairs, nearly all in halides, and a like calculation of neutral oxygen vacancies was 0.8 eV off."}, "notes": ["Charges from +3 to −1 were calculated, in a supercell of 80 atoms whose images lie 11.2 Å apart. There, at one mean-value k-point, away from Γ, VASP relaxed 16 defect structures with PBEsol, and then, with r²SCAN, the best at each charge that the defect held. A relaxation stops, often at its first step in the second functional, once it is predicted to gain under 4 meV more in the first or 8 meV in the second, and that gain is counted. One that runs out of steps may have up to 50 meV left. The size correction (after Kumagai and Oba) uses a static permittivity of 25 to 32 by axis.", "Its structure at a charge of +1 isn't described here, and may differ by bonds that are broken or made. Only the nearest neighbours are listed, so longer bonds may be left out. In such a compound of W, HSE06's gap may be too wide as well as too narrow, and the levels' depths err with it. The edges' error also passes into the formation energies of charged states, and of those with a shallow or localised carrier.", "The remaining notes are on the crystal's structure and ground state.", "In a wide-gap oxide of Ti, V, Nb, Ta, Mo or W, the gap in r²SCAN is typically 0 to 15% below the measured edge of absorption, by our tests.", "With spin–orbit coupling a gap in r²SCAN is usually too narrow, so it needn't be nearer the real one than the gap without."], "caution": "Some of these results are doubtful; see the notes after them.", "structure": {"cell": {"a": 5.627, "b": 5.607, "c": 9.713, "beta": 125.35}, "sites": [["Sr", "4e", 0.2524, 0.017, 0.7495], ["Zn", "2a", 0, 0, 0], ["W", "2d", 0.5, 0, 0.5], ["O", "4e", 0.2077, 0.0063, 0.2609], ["O", "4e", 0.2666, 0.7173, 0.0273], ["O", "4e", 0.3125, 0.2373, 0.0279]], "relaxed_in": "r²SCAN", "starting_structure": "a measured one from the Crystallography Open Database"}, "values": {"host_band_gap_eV": 4.58, "stable_charges": null, "transition_levels": [{"charges": "+2/+1", "above_valence_band_eV": null, "below_conduction_band_eV": null}, {"charges": "+1/-1", "above_valence_band_eV": null, "below_conduction_band_eV": null}], "formation_energy_with_fermi_level_at_valence_band_top_eV": {"+2": null, "+1": null, "-1": 1.9}, "formation_energy_with_fermi_level_in_mid_gap_eV": -0.4, "growth_for_these_energies": {"favours_the_defect": "most", "chemical_potentials_from_elements_at_0_K_eV": {"Li": -2.58, "Zn": -2.22}, "in_equilibrium_with": ["O₂ gas at 1000 K and 1 bar", "solid Sr₃WO₆ from the Materials Project", "solid Sr₂WO₅ from our own calculations", "solid Li₄WO₅ (structure by analogy)"]}, "unpaired_electrons": {"+2": null, "+1": 0, "-1": 0}}, "ground_state": {"method": "r²SCAN", "program": "our DFT code", "energy_above_hull_meV_per_atom": 0, "magnetic_order": "none"}, "notes_on_the_results": {"notes": ["The perfect crystal gains by a distortion that a defect or a carrier set off in another calculation, so it is probably unstable at 0 K, and these numbers are for the undistorted form.", "Aligned by the mean electrostatic potential, HSE06's valence-band top lies 0.88 eV below r²SCAN's, and its conduction-band bottom 0.37 eV above r²SCAN's, whose gap is 3.32 eV with the supercell's settings. These values leave out spin–orbit coupling, which narrows the ground state's gap by 0.10 eV. Unless it is said below, a deep level stays put while those edges move, so its depth changes by that edge's shift.", "At a charge of −1, it has 6 O at 2.09 to 2.15 Å, where Zn had 6 O at 2.09 Å. At a charge of +2, with one unpaired electron and 83% of the atoms' spin on two O, it has 4 O at 1.85 to 1.99 Å, where Zn had 6 O at 2.09 Å (of which 2 O are now 2.30 to 2.43 Å away), and lies 0.5 Å off the site, and one O atom has moved 1.5 Å off its site, and two O have formed a bond of 1.36 Å.", "The following capture's numbers are only for information, and aren't settled, since one of its two states is never stable. At a charge of 0 the defect can capture an electron from the conduction-band bottom, which frees 3.93 eV. The atoms then move, by 3.8 amu^½ Å in mass-weighted distance, and give 1.49 eV to phonons, so the emission peaks at 2.44 eV. Of that relaxation, 0.35 eV is the correction for the cell's size, mostly for the ions' polarisation beyond it. The motion and its forces are only those within the cell. By the forces that set off that motion, the phonons' mean energy is 50 meV, and so the Huang–Rhys factor is 30. That makes the band 0.65 eV wide at half its height in the cold, and 0.75 eV at 300 K. The two states' parabolas cross 1.00 eV up, which is the classical barrier to capture without light. Any error in HSE06's gap passes into these energies. This capture is at the level (0/−1), 0.65 eV above the valence-band top and 3.93 eV below the conduction-band bottom. That isn't among the levels above, since the state at a charge of 0 misses being stable by 0.22 eV where it comes nearest. In that state the hole traps itself. It is shared by two O, which close from 2.71 to 2.34 Å and hold 55% and 31% of its orbital.", "Where this defect's charge is +2 or +1, an atom has left its site, or a carrier lies some way off, so the defect has no clear centre. The size correction's point charge is then put at whichever of several places, among the defect's parts, makes the correction largest. One point charge describes so extended a defect only roughly, so those energies and their levels are less sure.", "The closed shell at a charge of +1 came out unstable beside a stable open one, from whose structure it wasn't started. So a lower form or spin of it may have been missed, and its energy and levels aren't settled.", "These numbers aren't settled, and are only for information. With the Fermi level at the valence-band top, the formation energy came out at 0.41 eV at a charge of +1.", "With the Fermi level at the valence-band top, the formation energy is 1.25 eV at a charge of 0. By these runs that charge is never stable.", "O₂ is taken as no richer than at 1000 K and 1 bar, and all else is at 0 K. With the Fermi level near enough to the valence-band top, or less than 2.69 eV below the conduction-band bottom, its energy is below zero, so it would form until it had pushed the Fermi level back.", "With two or more holes, this defect may have a lower structure than the search found, since two O atoms can then bond, and not every pair was tried. So the values that this is likeliest to change aren't given, and the others are for the structures that were found.", "At one or more charges, the potentials at the distant atoms, on which the correction for the supercell's size is aligned, disagree among themselves. So that correction is unusually uncertain there, and the values that it's likeliest to spoil aren't given."]}, "run_times": {"this_property": ["Our DFT code, r²SCAN single point (20 atoms, 36 k-points): 8 s on 4 vCPUs (AMD EPYC 9R45).", "Our DFT code, HSE06 single point with band energies (20 atoms, 24 k-points, bands at 6 k-points): 1.9 min on 16 vCPUs (AMD EPYC).", "Our DFT code, r²SCAN single point with band energies (20 atoms, 80 k-points, bands at 4 k-points): 14 s on 4 vCPUs (AMD EPYC).", "Our DFT code, r²SCAN DFPT Γ-point phonons, permittivity and Born charges with their ground state (20 atoms, 36 k-points, further k-points of its own for the field's response): 29 s on 16 vCPUs (AMD EPYC).", "pydefect, finite-size charge corrections, 24 runs: 2 to 4 s each on 4 vCPUs, summing to 59 s.", "Its runs, timed or not, include those on the perfect crystal, and any on an element, but not those behind its hull of competing phases."]}}